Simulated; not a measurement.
{"material": "amorphous SiO₂/largely crystalline HfO₂ with an oxide layer of 50% Li and 50% Ta", "family": "dipole layers between amorphous silica and largely crystalline hafnia", "design": {"dopant": "Li", "codopant": "Ta", "share": 50}, "added_cations_1e14_per_cm2": {"Li": 3.63, "Ta": 3.63}, "method": "Learned potentials made this structure. NEP89 quenched the two films, and PET-MAD relaxed them, and then, with every mass set to 25 u, melted the middle of the stack at 5000 K, held it at 3200 K for 4.5 ps, cooled it to 1400 K in 9 ps and then to 100 K, and relaxed it. r²SCAN at 500 eV (PAW, Γ point, dipole correction) then relaxed it for up to 12 steps, towards 0.12 eV/Å. Atoms tagged 0 stayed where the potentials put them, and those tagged 2 moved as one body. The undoped stacks' and crystalline oxides' values were calculated beforehand in the DFT code, with the same PAW files. A threshold shift is the vacuum step of a blank, which is the same stack with a layer of HfO₂, less this stack's.", "check_against_measurements": "This method missed its check: for six elements, differences between mean shifts were 0.32 V off, where 0.25 was allowed and predicting no change gives 0.44. That supports a large change's direction, and not its size. The other quantities are unchecked. No measured shift was compared for Li.", "limits": "There is no silicon channel, gate metal or fixed charge, and the layer was put at the interface by hand. The potentials have no explicit long-range electrostatics. PET-MAD's energies favour large dipoles more than r²SCAN's do, so it probably exaggerates differences between layers. The slab's free faces can set its gap. The melt's height is fixed by an assumed volume for each oxide, which the added thickness mostly repeats.", "note": "This is one small glass. Its step scatters from glass to glass by 0.6 to 1.2 V, depending on the layer, so only the mean of many is a prediction. A state's shares are as the DFT code divides it among the atoms, and another division would give other shares.", "zero_of_the_shifts": "The blank only adds HfO₂ to HfO₂, which should shift nothing, yet its vacuum step lies 0.26 ± 0.05 V from that of the stack with no layer, for an unknown cause. So the zero of these shifts is unsure by about that much, and those from the blank were mostly more negative than the measured ones.", "threshold_shift_of_all_cells_V": {"mean": -0.584, "standard_error": 0.069, "cells": 128, "mean_from_the_stack_with_no_layer": -0.319}, "r2SCAN": {"vacuum_step_hafnia_less_silica_eV": -0.601, "slab_gap_eV": 3.97, "highest_filled_state_shares": {"Si": 0.0, "O": 0.95, "Hf": 0.05, "Li": 0.0, "Ta": 0.0}, "lowest_empty_state_shares": {"Si": 0.0, "O": 0.35, "Hf": 0.23, "Li": 0.01, "Ta": 0.41}, "threshold_shift_V": -0.795, "largest_force_left_eV_per_angstrom": 0.233, "dopants": {"Li": {"effective_coordination_number": 3.29, "oxygen_bond_angstrom": 1.964, "share_of_its_oxygens_on_Si": 0.17, "share_of_its_oxygens_on_Hf": 0.67}, "Ta": {"effective_coordination_number": 4.42, "oxygen_bond_angstrom": 1.909, "share_of_its_oxygens_on_Si": 0.17, "share_of_its_oxygens_on_Hf": 0.61}}, "Si_O_Si_bridges": 45, "oxygens_on_one_Si": 6, "O_O_bonds": 0}, "structure_from_the_learned_potentials": {"cell_angstrom": [10.5, 10.5, 28.0], "elements": "Si O O Si O O O O O O O O O O Si O O O O Si O Si O Si O O O Si O O Si O Si Si O O O O O Si O O Si Si Si Si Si O O O O O O Si Si O O O Si Si Si Si O O O O O O Si Si O O O O Hf O O Hf Hf O O Hf O O O O O Hf Hf O O Hf Hf O O Hf O O O O O Hf O O O Hf Hf Hf O O Hf O O O Hf O O O O O O O O Hf O Hf Hf Hf Hf O O O O O O O O Hf Hf Hf Hf O O O Li O O O Li O Li Ta O Ta O O Ta O Li O O O Ta O", "tags": "10011111001101001000000010101101100110010001010000011001001111001111100122122122222111111222112121112121222112121222112211221121211122121222111111111111111111111111", "positions_angstrom": [[5.755, 5.235, 9.664], [6.033, 1.217, 6.096], [3.886, 8.082, 8.412], [4.455, 3.964, 11.963], [1.008, 1.528, 11.672], [8.634, 6.958, 10.682], [10.066, 0.508, 9.673], [7.097, 4.4, 9.977], [4.447, 2.524, 7.823], [1.002, 2.716, 5.059], [3.12, 3.049, 12.156], [8.053, 2.405, 11.466], [8.086, 0.843, 7.782], [1.506, 7.897, 9.544], [3.244, 1.565, 8.352], [6.092, 9.52, 7.628], [0.62, 6.684, 11.609], [9.304, 9.105, 7.831], [6.905, 5.936, 5.825], [1.547, 9.244, 5.663], [5.449, 5.414, 8.075], [9.769, 4.477, 8.292], [0.288, 3.91, 7.192], [2.596, 6.413, 5.786], [6.306, 0.607, 11.944], [10.462, 9.365, 5.384], [9.334, 0.332, 12.43], [6.982, 0.121, 6.798], [6.953, 8.595, 11.915], [4.55, 4.42, 10.4], [2.14, 1.703, 5.674], [9.349, 4.642, 11.501], [7.241, 7.061, 11.544], [4.805, 9.402, 8.599], [7.857, 9.764, 5.73], [9.19, 3.275, 9.202], [7.803, 9.951, 9.953], [8.753, 5.523, 7.602], [1.642, 5.239, 5.188], [2.642, 1.646, 11.479], [5.622, 3.816, 5.924], [9.032, 7.354, 5.767], [8.516, 5.862, 6.038], [6.923, 1.961, 12.56], [4.952, 2.414, 6.272], [10.457, 0.341, 11.237], [9.152, 8.893, 6.196], [4.192, 6.049, 5.767], [2.104, 0.169, 5.122], [2.278, 7.878, 5.081], [9.487, 4.816, 5.177], [2.881, 1.795, 9.892], [0.574, 9.359, 11.447], [5.515, 5.344, 6.439], [2.284, 7.912, 8.164], [5.242, 9.557, 10.138], [2.138, 6.531, 7.341], [2.01, 1.713, 7.31], [8.856, 10.341, 8.81], [1.448, 8.023, 11.148], [9.94, 5.991, 10.757], [8.397, 3.66, 10.569], [3.814, 0.082, 8.19], [1.738, 9.137, 7.267], [0.022, 5.478, 9.348], [7.721, 4.512, 14.624], [5.988, 6.612, 10.538], [3.332, 0.447, 12.288], [6.581, 9.846, 10.994], [0.465, 4.179, 5.602], [3.65, 2.209, 5.325], [7.285, 6.263, 12.941], [7.059, 9.989, 22.874], [1.811, 2.978, 22.892], [7.073, 8.295, 18.817], [1.812, 9.983, 22.879], [4.255, 6.475, 22.941], [1.96, 8.227, 18.765], [5.684, 2.978, 21.4], [9.499, 2.982, 22.938], [7.059, 2.986, 22.868], [0.439, 9.984, 21.408], [9.5, 6.485, 22.931], [8.886, 7.721, 18.272], [9.228, 9.956, 15.603], [0.694, 7.966, 16.97], [3.943, 4.485, 18.042], [5.377, 3.323, 17.299], [9.032, 6.17, 14.221], [1.811, 6.485, 22.89], [4.255, 2.973, 22.936], [0.441, 2.984, 21.417], [2.189, 4.94, 18.938], [5.978, 6.64, 19.2], [9.824, 4.733, 21.122], [5.626, 4.978, 14.624], [1.847, 8.231, 20.928], [3.837, 5.94, 15.459], [5.121, 1.168, 17.372], [7.507, 1.816, 14.039], [7.096, 8.232, 20.923], [9.848, 9.632, 17.573], [9.822, 8.234, 21.116], [0.628, 6.413, 19.241], [1.85, 4.736, 20.935], [8.354, 8.233, 22.505], [3.103, 1.226, 22.513], [6.766, 1.148, 18.776], [4.747, 8.507, 13.578], [7.097, 4.741, 20.919], [4.378, 9.807, 17.063], [4.254, 9.976, 22.938], [7.356, 2.404, 17.182], [9.5, 9.983, 22.931], [8.35, 1.233, 22.502], [7.094, 1.234, 20.916], [3.204, 7.878, 16.95], [6.043, 5.192, 16.665], [9.823, 1.236, 21.118], [4.568, 1.226, 21.116], [9.561, 7.981, 13.513], [2.111, 8.04, 14.358], [4.573, 4.729, 21.125], [3.103, 8.225, 22.514], [5.814, 2.872, 19.273], [4.713, 6.478, 17.63], [8.351, 4.733, 22.505], [8.364, 2.883, 15.524], [5.685, 9.979, 21.406], [1.51, 5.421, 17.094], [8.125, 10.192, 18.372], [3.064, 9.909, 18.506], [1.847, 1.238, 20.928], [4.571, 8.227, 21.122], [3.666, 10.354, 15.268], [7.061, 6.484, 22.884], [5.046, 3.244, 15.255], [0.442, 6.484, 21.413], [5.69, 6.479, 21.41], [3.106, 4.726, 22.518], [9.972, 6.201, 17.322], [9.605, 4.185, 17.014], [8.597, 6.747, 15.945], [5.771, 8.298, 17.187], [2.831, 1.013, 19.383], [10.474, 1.067, 17.468], [1.028, 3.233, 18.936], [2.841, 8.195, 11.869], [3.669, 1.82, 15.348], [2.295, 2.52, 16.414], [4.359, 7.125, 12.264], [0.612, 2.735, 17.049], [5.777, 9.941, 19.289], [9.923, 9.738, 13.919], [5.77, 3.134, 12.489], [10.258, 2.503, 15.175], [3.243, 9.434, 13.576], [4.455, 5.253, 12.924], [0.83, 1.818, 13.841], [0.49, 9.598, 19.231], [3.284, 6.685, 19.145], [0.451, 5.949, 14.913], [2.104, 6.729, 15.643], [1.136, 10.384, 14.009]]}, "structure_after_r2SCAN": {"cell_angstrom": [10.5, 10.5, 28.0], "elements": "Si O O Si O O O O O O O O O O Si O O O O Si O Si O Si O O O Si O O Si O Si Si O O O O O Si O O Si Si Si Si Si O O O O O O Si Si O O O Si Si Si Si O O O O O O Si Si O O O O Hf O O Hf Hf O O Hf O O O O O Hf Hf O O Hf Hf O O Hf O O O O O Hf O O O Hf Hf Hf O O Hf O O O Hf O O O O O O O O Hf O Hf Hf Hf Hf O O O O O O O O Hf Hf Hf Hf O O O Li O O O Li O Li Ta O Ta O O Ta O Li O O O Ta O", "tags": "10011111001101001000000010101101100110010001010000011001001111001111100122122122222111111222112121112121222112121222112211221121211122121222111111111111111111111111", "positions_angstrom": [[5.726, 5.265, 9.661], [6.033, 1.217, 6.096], [3.886, 8.082, 8.412], [4.338, 4.004, 11.921], [0.908, 1.533, 11.654], [8.642, 7.003, 10.548], [10.02, 0.514, 9.675], [7.044, 4.404, 9.992], [4.447, 2.524, 7.823], [1.002, 2.716, 5.059], [2.996, 3.106, 12.08], [7.984, 2.484, 11.535], [8.086, 0.843, 7.782], [1.5, 7.902, 9.536], [3.244, 1.565, 8.352], [6.092, 9.52, 7.628], [0.579, 6.706, 11.589], [9.304, 9.105, 7.831], [6.905, 5.936, 5.825], [1.547, 9.244, 5.663], [5.449, 5.414, 8.075], [9.769, 4.477, 8.292], [0.288, 3.91, 7.192], [2.596, 6.413, 5.786], [6.208, 0.647, 11.794], [10.462, 9.365, 5.384], [9.184, 0.271, 12.361], [6.982, 0.121, 6.798], [6.952, 8.604, 11.907], [4.482, 4.5, 10.377], [2.14, 1.703, 5.674], [9.319, 4.695, 11.488], [7.26, 7.094, 11.431], [4.805, 9.402, 8.599], [7.857, 9.764, 5.73], [9.152, 3.302, 9.219], [7.761, 9.909, 9.907], [8.753, 5.523, 7.602], [1.642, 5.239, 5.188], [2.536, 1.655, 11.501], [5.622, 3.816, 5.924], [9.032, 7.354, 5.767], [8.516, 5.862, 6.038], [6.779, 1.966, 12.508], [4.952, 2.414, 6.272], [10.377, 0.335, 11.251], [9.152, 8.893, 6.196], [4.192, 6.049, 5.767], [2.104, 0.169, 5.122], [2.278, 7.878, 5.081], [9.487, 4.816, 5.177], [2.869, 1.724, 9.909], [0.53, 9.368, 11.418], [5.515, 5.344, 6.439], [2.284, 7.912, 8.164], [5.211, 9.499, 10.14], [2.138, 6.531, 7.341], [2.01, 1.713, 7.31], [8.84, 10.332, 8.808], [1.403, 8.041, 11.135], [9.928, 6.017, 10.711], [8.355, 3.695, 10.588], [3.814, 0.082, 8.19], [1.738, 9.137, 7.267], [0.047, 5.463, 9.335], [7.439, 4.42, 14.579], [5.986, 6.676, 10.45], [3.17, 0.495, 12.43], [6.554, 9.834, 10.961], [0.465, 4.179, 5.602], [3.65, 2.209, 5.325], [7.325, 6.21, 12.754], [6.631, 9.708, 22.851], [1.383, 2.697, 22.868], [6.686, 8.043, 18.807], [1.384, 9.702, 22.856], [3.827, 6.194, 22.917], [1.586, 7.973, 18.751], [5.256, 2.697, 21.377], [9.071, 2.701, 22.914], [6.631, 2.704, 22.844], [0.011, 9.702, 21.384], [9.072, 6.204, 22.908], [8.49, 7.468, 18.234], [8.884, 9.812, 15.604], [0.323, 7.736, 16.964], [3.557, 4.225, 17.989], [5.077, 3.116, 17.353], [8.914, 6.027, 14.078], [1.383, 6.204, 22.867], [3.827, 2.692, 22.912], [0.013, 2.703, 21.393], [1.818, 4.678, 18.906], [5.59, 6.389, 19.188], [9.396, 4.452, 21.099], [5.358, 4.755, 14.681], [1.42, 7.95, 20.904], [3.547, 5.71, 15.473], [4.789, 0.974, 17.348], [7.225, 1.692, 14.008], [6.668, 7.951, 20.899], [9.474, 9.379, 17.516], [9.394, 7.953, 21.093], [0.228, 6.128, 19.23], [1.422, 4.454, 20.911], [7.926, 7.952, 22.481], [2.675, 0.944, 22.49], [6.398, 0.896, 18.76], [4.685, 8.55, 13.582], [6.669, 4.46, 20.895], [4.036, 9.584, 17.19], [3.826, 9.694, 22.915], [7.054, 2.191, 17.204], [9.072, 9.702, 22.907], [7.922, 0.952, 22.478], [6.666, 0.953, 20.893], [2.856, 7.656, 16.983], [5.744, 4.977, 16.709], [9.395, 0.955, 21.094], [4.14, 0.945, 21.093], [9.448, 7.918, 13.54], [2.048, 7.901, 14.372], [4.145, 4.448, 21.102], [2.675, 7.944, 22.49], [5.477, 2.633, 19.272], [4.328, 6.246, 17.623], [7.923, 4.452, 22.482], [7.99, 2.76, 15.535], [5.257, 9.698, 21.382], [1.154, 5.242, 17.048], [7.78, 9.956, 18.381], [2.611, 9.696, 18.513], [1.419, 0.957, 20.905], [4.143, 7.946, 21.099], [3.402, 10.162, 15.368], [6.633, 6.203, 22.861], [4.816, 3.018, 15.272], [0.014, 6.203, 21.39], [5.262, 6.198, 21.387], [2.678, 4.445, 22.495], [9.63, 5.969, 17.366], [9.324, 3.935, 16.902], [8.499, 6.537, 15.836], [5.417, 8.034, 17.175], [1.324, 0.568, 19.017], [10.409, 0.731, 17.423], [0.774, 2.922, 18.755], [2.787, 8.199, 11.877], [3.518, 1.579, 15.384], [1.862, 2.323, 15.968], [4.344, 7.161, 12.278], [0.304, 2.465, 16.88], [5.366, 9.681, 19.211], [9.656, 9.702, 13.924], [5.616, 3.125, 12.456], [9.8, 2.098, 15.162], [3.122, 9.36, 13.61], [4.365, 5.266, 12.92], [0.922, 1.663, 14.276], [0.1, 9.378, 19.218], [2.895, 6.415, 19.142], [0.372, 5.695, 14.591], [1.817, 6.51, 15.554], [0.886, 10.219, 14.084]]}, "run_times": ["melt and quench of 2 cells with the learned potential PET-MAD, 64 runs (164 atoms): 1,994 to 6,087 s each on 4 vCPUs (AMD EPYC, Intel Xeon).", "r²SCAN relaxation, 128 runs (164 atoms): 133 to 857 s each on 16 vCPUs (AMD EPYC, Intel Xeon).", "HSE06 single point, 4 runs (164 atoms): 592 to 781 s each on 16 vCPUs (AMD EPYC, Intel Xeon)."]}